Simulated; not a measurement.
{"formula": "MoFe2B", "space_group": "Cmcm", "property": "electric field gradients and quadrupole couplings", "method": {"name": "r²SCAN", "program": "dft", "known_error": "In our tests on 74 crystals, none a known magnet or with a U, 83 quadrupole couplings lay typically 10% from the measured ones, but small ones can be far off, and in four salts with nearly degenerate d orbitals Fe's Mössbauer splittings were mostly 1.6 to 3 times too large."}, "notes": ["The gradients are for atoms at rest. Vzz is the tensor's principal value of largest size. A coupling is the size of eQVzz/h, for the isotope's tabulated quadrupole moment Q (Stone, IAEA, INDC(NDS)-0833, 2021).", "The gradients are those of the magnetic state, whose order, uneven filling of the orbitals or slight distortion can give a site a gradient or an asymmetry that the structure's symmetry forbids. Where it makes a site's atoms differ, the largest is given. An NQR line leaves out the hyperfine field of that order, which would split it.", "The remaining notes are on the crystal's structure and ground state.", "r²SCAN puts the magnetic metals Cr, Fe and Co too low in energy beside many of their compounds, so one that has been made can seem unstable, most of all where that element is among its competing phases.", "r²SCAN can give a metal moments that are too large, or that the real one lacks, and can choose the wrong order."], "caution": "Some of these results are doubtful; see the notes after them.", "values": {"sites": {"Mo": {"Vzz_1e21_V_per_m2": 5.98, "asymmetry": 0.83, "isotope": "95Mo", "quadrupole_coupling_size_MHz": 3.18, "highest_NQR_line_MHz": 0.865}, "Fe": {"Vzz_1e21_V_per_m2": 1.0, "asymmetry": 0.78}, "B": {"Vzz_1e21_V_per_m2": -0.06, "asymmetry": 0.62, "Vzz_axis": "along b", "isotope": "11B", "quadrupole_coupling_size_MHz": 0.055, "highest_NQR_line_MHz": 0.029}}}, "structure": {"cell": {"a": 3.027, "b": 8.513, "c": 6.64}, "sites": [["Mo", "4c", 0, 0.0575, 0.25], ["Fe", "8f", 0, 0.3532, 0.0532], ["B", "4c", 0, 0.7683, 0.25]], "relaxed_in": "r²SCAN", "starting_structure": "a calculated one from the Alexandria database"}, "ground_state": {"method": "r²SCAN", "program": "dft", "energy_above_hull_meV_per_atom": 93, "magnetic_order": "antiferromagnetic"}, "notes_on_the_results": {"notes": ["By Löwdin's projections, B's p orbital along the axis of Vzz holds 0.99 electrons, and the two across it 0.96 each on average. These counts move charge from anions to cations, so they compare only between sites with like neighbours, and to about 0.03 electron. In our tests an imbalance of under 0.2 electron followed the gradient poorly.", "At Mo and Fe, a coarser mesh of k-points may change the gradient by up to a quarter, or by 0.04 × 10²¹ V/m² where it is small.", "Where the asymmetry is near 1, Vzz's sign and axis say little."]}, "run_times": {"this_property": ["r²SCAN single point with electric field gradients, 2 runs (16 atoms, spin-polarised): 30 s (540 k-points) and 48 s (1,050 k-points) on 16 vCPUs (AMD EPYC).", "r²SCAN single point (16 atoms, 540 k-points, spin-polarised): 19 s on 16 vCPUs (AMD EPYC).", "Together these used 26 vCPU-minutes."]}}